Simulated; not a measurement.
{"formula": "Cs2PoBr2Cl4", "space_group": "I4/mmm", "property": "spin–orbit splittings at the band edges", "method": {"name": "r²SCAN with spin–orbit coupling", "program": "dft", "known_error": "In our tests on 11 semiconductors with no atom heavier than tellurium, r²SCAN's split-off energies were typically 5% under the measured ones (in Carrier and Wei, arXiv:cond-mat/0403409), while its gaps are usually too narrow, and its spin splittings have had only one test against measurement (Sakano et al., arXiv:1205.3005)."}, "notes": ["The bands, and so the gap, were made self-consistent with spin–orbit coupling, with no atom moved.", "The crystal has an inversion, which with time reversal keeps every level twofold, so no band's spins are split.", "Coordinates of k are in the reciprocal axes of the conventional cell.", "The remaining notes are on the crystal's structure and ground state.", "Nearly all the compounds of Po from which the hull is built are copies of like elements' compounds, so a missing competing phase is likelier than usual.", "Without spin–orbit coupling, the gap in r²SCAN+rVV10 of a compound of Pb, Bi or Po can be far wider than the real one, as it is in PbTe and Bi₂Te₃.", "With spin–orbit coupling a gap in r²SCAN+rVV10 is usually too narrow, so it needn't be nearer the real one than the gap without."], "structure": {"cell": {"a": 7.568, "c": 10.514}, "sites": [["Cs", "4d", 0, 0.5, 0.25], ["Po", "2a", 0, 0, 0], ["Br", "4e", 0, 0, 0.2624], ["Cl", "8h", 0.244, 0.244, 0]], "relaxed_in": "r²SCAN+rVV10", "starting_structure": "a guess, made by putting other elements into another crystal's structure, with its cell estimated from like compounds, by learned potentials and a fit to DFT's volumes"}, "values": {"r²SCAN_gap_without_the_coupling_eV": 3.06, "r²SCAN_gap_with_the_coupling_eV": 2.14, "valence_top_at": "zone-boundary point k = (0, 0, 1)", "conduction_bottom_at": "Γ", "valence_spin_splitting_meV": 0, "valence_spin_splitting_coefficient_α_eV_Å": 0, "conduction_spin_splitting_meV": 0, "conduction_spin_splitting_coefficient_α_eV_Å": 0}, "ground_state": {"method": "r²SCAN+rVV10", "program": "dft", "energy_above_hull_meV_per_atom": 3, "magnetic_order": "none"}, "notes_on_the_results": {"notes": ["Without the coupling, the conduction edge at the zone-boundary point k = (0.5, 0, 0.5) has three levels within 1.11 eV. With it, the second pair of levels there lies 1.88 eV higher than the first, and the third 2.49 eV higher. The closest fit to one threefold level has a split-off energy of 1.97 eV. That doesn't count as a value, since levels so far apart may be unrelated, and fit by chance.", "Without the coupling, the valence edge isn't a threefold level that lies clear of the other bands, so it gets no split-off energy."]}, "run_times": {"this_property": ["r²SCAN single point, 2 runs (9 atoms): 5 s (3×3×3 k-mesh) and 10 s (5×5×5 k-mesh) on 4 vCPUs (Intel Xeon).", "r²SCAN single point with band energies, 2 runs (9 atoms, 3×3×3 k-mesh): 8 s (bands at 39 k-points) and 11 s (bands at 19 k-points) on 4 vCPUs.", "r²SCAN+SOC single point with band energies (9 atoms, 3×3×3 k-mesh, with a search for the band edges over many further k-points): 78 s on 16 vCPUs (Intel Xeon).", "Together these used 23 vCPU-minutes."]}}